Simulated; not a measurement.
{"formula": "Sc4AuGeO", "space_group": "Cmcm", "property": "orbital make-up of the electronic states", "method": {"name": "r²SCAN, with Löwdin's projections of the states", "program": "our DFT code", "known_error": "In our tests on 61 crystals, our DFT code and VASP agreed within 0.05 eV on a centre and 1 point on a share nine times in ten, but another choice of orbitals often changes a share by 10 to 60% of itself, and typically moves a centre by 0.1 eV, or by 0.3 for an early metal's d and 0.7 for a metal's p."}, "notes": ["Our DFT code projects the states on free atoms' orbitals, made orthogonal by Löwdin's method, and our own script averages over energy, so counts and shares are approximate.", "A shell's centre is the mean energy of the middle 80% of its filled states, over all its element's atoms, and its marks are the means around their 10% and 90% points. Its count includes its share of the bonds, so a formally empty shell has one too.", "What a shell has below the lowest energy that is counted, as in the 2s bands of N, O and F, is left out, so its count can be short.", "Energies are from the Fermi level, and states are counted down to −12 eV, or −17 for Ge 4s. A shell may have gaps between its marks, so its centre is a mean and needn't be a level. Weight in a distant band can pull a mark far out, and the centre too.", "Densities of states are of both spins, and are converged to about 5%, except beside narrow peaks and in dips. Those at the Fermi level are averaged over about 0.1 eV, so beside a steep edge they take in its tail.", "The rest of the states lies in shells that aren't named, such as most elements' outer s, or in no orbital, as between the atoms. Most metals' empty p shells aren't projected on, so their neighbours' counts and shares take in part of that weight.", "The d shell of Sc is wide enough to take in part of the neighbours' states, so its weight in the filled states and at the Fermi level can be too high.", "These states are calculated without spin–orbit coupling, which would split Au 5d."], "structure": {"cell": {"a": 5.993, "b": 14.282, "c": 5.972}, "sites": [["Sc", "4c", 0, 0.0724, 0.25], ["Sc", "4c", 0, 0.4202, 0.25], ["Sc", "8d", 0.25, 0.25, 0], ["Au", "4c", 0, 0.8842, 0.25], ["Ge", "4c", 0, 0.6138, 0.25], ["O", "4c", 0, 0.2522, 0.25]], "relaxed_in": "r²SCAN", "starting_structure": "a calculated one from the Alexandria database"}, "values": {"filled_shells": {"Sc 3d": {"electrons_per_atom": 1.8, "centre_eV": -2.2, "lower_mark_eV": -6.6, "upper_mark_eV": -0.2}, "Au 5d": {"electrons_per_atom": 9.5, "centre_eV": -5.18, "lower_mark_eV": -5.5, "upper_mark_eV": -4.9}, "Ge 4s": {"electrons_per_atom": 1.5, "centre_eV": -8.76, "lower_mark_eV": -9.1, "upper_mark_eV": -6.6}, "Ge 4p": {"electrons_per_atom": 3.5, "centre_eV": -2.37, "lower_mark_eV": -3.8, "upper_mark_eV": -1.4}, "O 2p": {"electrons_per_atom": 4.9, "centre_eV": -6.7, "lower_mark_eV": -7.4, "upper_mark_eV": -5.5}}, "states_at_the_fermi_level_per_eV_per_atom": 0.53, "mean_states_per_eV_per_atom_in_ranges_from_the_fermi_level": {"−1.5 to 0 eV": 0.48, "−0.3 to 0 eV": 0.54, "0 to 0.3 eV": 0.39, "0 to 1.5 eV": 0.75}, "shares_at_the_fermi_level_percent": {"Sc 3d": 78, "Ge 4p": 2, "Au 5d": 1, "the rest": 18}, "states_at_the_fermi_level_per_eV_per_atom_of_its_element": {"Sc 3d": 0.72, "Au 5d": 0.051, "Ge 4s": 0.002, "Ge 4p": 0.081, "O 2p": 0.011}}, "ground_state": {"method": "r²SCAN", "program": "our DFT code", "energy_above_hull_meV_per_atom": 78, "magnetic_order": "none"}, "notes_on_the_results": {"notes": ["Within 1.5 eV of the Fermi level the density of states, per eV and atom and averaged over about 0.1 eV, is highest (1.20) at the upper end of that range. Within 1.5 eV of the Fermi level it is lowest (0.031) at −1.35 eV."]}, "run_times": {"this_property": ["Our DFT code, r²SCAN single point with density of states (14 atoms, 294 k-points, 1,584-point k-mesh for the density of states): 44 s on 16 vCPUs (AMD EPYC)."]}}